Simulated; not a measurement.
{"formula": "Sr2MnZrO6", "space_group": "Fm-3m", "property": "band gap", "method": {"name": "HSE06, without phonons or spin–orbit coupling", "program": "dft", "known_error": "In our tests on 44 magnetic insulators of 3d metals, HSE06 missed the measured gap, mostly an edge of absorption, by 0.7 eV on average, and was usually too wide."}, "notes": ["Whether the gap is direct is judged in the zone of the magnetic cell, which is twice as large as the crystal's primitive cell and folds its bands.", "Excitations within a partly filled d shell can absorb light far below this gap.", "The remaining notes are on the crystal's structure and ground state.", "r²SCAN+U can choose the wrong magnetic order, or give one to a crystal that really has none."], "caution": "The crystal's structure or ground state is in some doubt; see the notes after the results.", "structure": {"cell": {"a": 7.919}, "sites": [["Sr", "8c", 0.25, 0.25, 0.25], ["Mn", "4a", 0, 0, 0], ["Zr", "4b", 0.5, 0.5, 0.5], ["O", "24e", 0.2393, 0, 0]], "relaxed_in": "r²SCAN+U (U = 1.7 eV on Mn)", "starting_structure": "a calculated one from the Materials Project"}, "values": {"band_gap_eV": 3.36, "gap_type": "direct", "least_direct_gap_eV": 3.36, "sizes_of_the_largest_moments_within_atomic_spheres_μB": {"Mn": 2.59}}, "ground_state": {"method": "r²SCAN+U", "program": "dft", "energy_above_hull_meV_per_atom": 0, "band_gap_eV": 2.26, "magnetic_order": "antiferromagnetic"}, "notes_on_the_results": {"notes": ["The remaining notes are on the crystal's structure and ground state.", "In rougher runs, whose k-points may differ, another magnetic order has nearly the lowest one's energy, and a gap in r²SCAN+U that is about 0.5 eV wider."]}, "run_times": {"this_property": ["HSE06 single point (20 atoms, 32 k-points, spin-polarised): 57 s on 16 vCPUs (AMD EPYC)."]}}